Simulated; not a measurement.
{"formula": "LiTl2AuTe2", "space_group": "Ibam", "property": "relaxed structure and formation energy", "method": {"name": "r²SCAN+rVV10", "program": "our DFT code"}, "notes": ["The values with spin–orbit coupling rest on a further run, with no atom moved. All the others leave it out. In our tests on six compounds, our DFT code and VASP differed by 0.01 eV per atom on average in the coupling's effect on the formation energy.", "The hull is built from a list of measured and predicted phases of these elements, in the same method. Most of those were relaxed by a learned potential and then loosely by DFT, which in a few left the potential's cell as it was.", "In our tests the cohesive energies of 22 transition metals missed by 0.4 eV per atom on average, and a compound carries its elements' errors in proportion.", "Without spin–orbit coupling, which lowers free atoms of Tl, Pb, Bi and Po, the cohesive energy is too high.", "The formation energy is relative to bcc Li, hcp Tl, fcc Au and trigonal Te.", "Our list of phases has no other structure of this formula, so none was compared.", "Without spin–orbit coupling, a narrow gap in r²SCAN+rVV10 of a compound of Sb, Te, Hg or Tl can be too wide as well as too narrow."], "caution": "Some of these results are doubtful; see the notes after them.", "values": {"formation_energy_eV_per_atom": -0.418, "energy_above_hull_meV_per_atom": 68, "cohesive_energy_eV_per_atom": 2.94, "band_gap_eV": 0.6, "gap_is_direct": false, "least_direct_gap_eV": 0.82, "density_g_per_cm3": 8.54, "volume_Å3_per_atom": 28.14, "magnetic_order": "none", "formation_energy_with_spin_orbit_eV_per_atom": -0.369, "band_gap_with_spin_orbit_eV": 0.53, "least_direct_gap_with_spin_orbit_eV": 0.68, "dimensions_of_bonding": 3, "is_polar": false, "nearest_neighbours_Å": {"Li–Te": 2.79, "Au–Te": 2.88, "Tl–Te": 3.34}, "neighbours": {"Li": "4 Te at 2.79 Å, 2 Au at 3.24 Å and 2 Li at 3.25 Å [LiTe₄ tetrahedron]", "Tl": "5 Te at 3.34 to 3.62 Å, 2 Au at 3.50 Å and 2 Li at 3.63 Å", "Au": "4 Te at 2.88 Å, 2 Li at 3.24 Å, 2 Au at 3.25 Å and 4 Tl at 3.50 Å [AuTe₄ tetrahedron]", "Te": "2 Li at 2.79 Å, 2 Au at 2.88 Å and 5 Tl at 3.34 to 3.62 Å"}, "lowest_mixture_of_other_formulas": [{"formula": "Tl5Te3", "space_group": "I4/mcm", "share_of_atoms": 0.444, "formation_energy_eV_per_atom": -0.338, "structure_is_from": "the Materials Project"}, {"formula": "Li2Te", "space_group": "Fm-3m", "share_of_atoms": 0.25, "formation_energy_eV_per_atom": -1.178, "structure_is_from": "the Materials Project"}, {"formula": "Tl2Au4Te3", "space_group": "Pmmn", "share_of_atoms": 0.25, "formation_energy_eV_per_atom": -0.164, "structure_is_by_analogy": true}, {"formula": "Au", "share_of_atoms": 0.056}], "energy_above_that_mixture_meV_per_atom": 68}, "structure": {"cell": {"a": 6.48, "b": 16.028, "c": 6.502}, "sites": [["Li", "4a", 0, 0, 0.25], ["Tl", "8j", 0.2275, 0.3297, 0], ["Au", "4b", 0.5, 0, 0.25], ["Te", "8j", 0.2386, 0.1037, 0]], "relaxed_in": "r²SCAN+rVV10", "before_relaxation": {"source": "a calculated one from the Alexandria database", "space_group": "Ibam", "cell": {"a": 6.566, "b": 16.147, "c": 6.642}, "sites": [["Li", "4a", 0, 0, 0.25], ["Tl", "8j", 0.2301, 0.3327, 0], ["Au", "4b", 0.5, 0, 0.25], ["Te", "8j", 0.2396, 0.1036, 0]]}}, "notes_on_the_results": {"notes": ["DFT reaches this structure both by itself and after a learned potential has taken the relaxation's first steps. No distortion of lower symmetry was looked for, except any that an order of spins or orbitals brings, so the crystal may be unstable against one.", "With a gap as narrow as this crystal's, r²SCAN+rVV10 can put the wrong valley lowest, as it does in Ge.", "Through its 4 Te, Li shares edges with 2 Li, 4 Tl and 2 Au, and corners with 12 Tl and 4 Au. Through its 5 Te, Tl shares edges with 2 Li, 8 Tl and 2 Au, and corners with 6 Li, 4 Tl (Tl–Te–Tl 143 to 144°) and 6 Au. Through its 4 Te, Au shares edges with 2 Li, 4 Tl and 2 Au, and corners with 4 Li and 12 Tl.", "No moments survive from a start with parallel spins.", "The band gap is indirect, from a point near k = (0, 0, 0.31) to the zone-boundary point k = (0, 1, 0). The least direct gap lies at a point near k = (0, 0, 0.33). Here k is in the reciprocal axes of the conventional cell.", "Spin–orbit coupling changes the gap by at most a third, and on average narrows the direct gaps by under a third of the least one, so the bands are taken not to be inverted by it."], "on_the_method": {"known_error": "On compounds with a large volume per atom in our tests, it missed measured formation enthalpies by 0.06 eV per atom and volumes by 1.7% on average. Its competing phases and elements may have used any of our builds. Put on one zero, their energies agreed within 0.13 meV per atom in nine of ten, but about one magnetic run in fifty ended in another state."}}, "run_times": {"relaxation_and_ground_state": ["The learned potential PET-MAD, first guess at the structure, which DFT may not use (12 atoms): 10 s on 4 vCPUs (AMD EPYC).", "Our DFT code, r²SCAN+rVV10 single point, 5 runs (12 atoms): from 12 s (32 k-points) to 27 s (128 k-points) on 4 vCPUs (Intel Xeon), summing to 96 s.", "Our DFT code, r²SCAN+rVV10 relaxation, 4 runs (12 atoms): from 5 s (64 k-points, 2 steps) to 12 s (120 k-points, 2 steps) on 16 vCPUs, summing to 35 s.", "Our DFT code, r²SCAN+rVV10 relaxation (12 atoms, 32 k-points, 5 steps): 28 s on 4 vCPUs (Intel Xeon).", "Our DFT code, r²SCAN+rVV10 single point with band energies, 3 runs (12 atoms, 64 k-points): from 11 s (bands at 49 k-points) to 19 s (bands at 81 k-points) on 16 vCPUs (Intel Xeon), summing to 42 s.", "Our DFT code, r²SCAN+rVV10 single point with band energies (12 atoms, 64 k-points, bands at 15 k-points): 14 s on 4 vCPUs (Intel Xeon).", "Our DFT code, r²SCAN+rVV10+SOC single point with band energies, 2 runs (12 atoms, 32 k-points): 14 s (bands at 12 k-points) and 26 s (with a search for the band edges over many further k-points) on 16 vCPUs (Intel Xeon).", "Together these used 41 vCPU-minutes."]}}